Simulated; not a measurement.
{"property": "XPS core-level shifts at a defect", "host": "wurtzite GaN", "formula": "GaN", "space_group": "P6_3mc", "defect": "Be on a site of Ga next to a vacancy of N", "symbol": "Be_Ga–v_N(+2)", "charge": 2, "series": ["Core-level shifts of Be in wurtzite GaN", "Core-level shifts of the host's atoms around a guest on a site of Ga next to a vacancy of N in wurtzite GaN"], "method": "Every value is calculated by DFT, and not measured, in the plane-wave PAW program VASP 6.6.1. The cell has 156 sites, on a lattice from r²SCAN in our DFT code, with one mean-value k-point, a cutoff of 410 eV, a finer grid for the density than usual and the PAW files Be_GW, Ga_d_GW and N. The start is the lowest state of this charge in an earlier search of many sites, shapes and spins, in r²SCAN and HSE06. Its relaxation is in the meta-GGA r²SCAN, as a closed shell. That state's bonds, charges and core levels are used to choose at most three atoms, within 5.5 Å of the defect. On that structure, r²SCAN, the screened hybrid HSE06 and the GGA PBEsol give each one's binding energy as the difference of two total energies (ΔSCF), without and with a whole core hole. Its electron leaves the cell, the valence electrons relax, and the atoms and the other core electrons are held. The hole has no spin, and there is no spin–orbit coupling. Such an energy holds a constant of the PAW file, so only its shift is given, from a reference in the same supercell. Our own code aligns each cell with the perfect one by its far atoms' core levels, and takes out the potential of a charged defect's images, as Kumagai and Oba's point charges (Phys. Rev. B 89, 195205) in the crystal's calculated static permittivity. Bader charges are from critic2, with the smooth valence density summed in the whole density's basins, so they can differ from all-electron ones. The warm-ups start from neutral atoms' density, which in a charged cell draws a harmless warning from VASP's mixer (BRMIX).", "definitions": "A positive shift is to a higher binding energy. It's that between two peaks of one sample, with one Fermi level, in the limit of few defects. A defect that moves the Fermi level also moves all the peaks together, which isn't counted. A charged defect's own potential is counted, with no screening by free carriers or by a nearby defect of the other sign. The initial-state part is from the Kohn–Sham core level in the ground state, and the screening part is the rest, which is negative where the electrons screen the hole better than at the reference. The final state is the one that an SCF with a closed shell reached, and there are no satellites, widths or intensities. Few atoms lie beside a dilute defect, so a shift doesn't show that its peak could be seen. A small v is a vacancy.", "lab_check": "This method missed its lab check, whose mark was a mean miss of 25%. On 36 shifts of a host's atom with one or two known bonds changed, r²SCAN's mean miss was 0.63 eV, or 56% of the measured shifts' mean size (59% in HSE06 and 52% in PBEsol). Of the 34 that were measured at 0.3 eV or more, it gave 33 the right sign and 1 almost no shift, but it gave the smaller shift of Si–H in silicon the wrong sign. All are lines of O, C, Si, Ge or As, so no metal's line was checked, and none was measured at a lone defect in a bulk crystal. They are of the same bond at a surface, at an interface or in a film, where its strain, screening and charge differ. Our shift was too large in 13 of the 14 where our defect was charged (mostly O–H), and too small in 15 of the 22 where it was neutral. On 6 shifts between two forms of a guest, mostly in heavily doped or implanted samples, r²SCAN's mean miss was 2.55 eV (89%), with every sign right. Most of that miss is from two shifts in SiO₂ between forms of opposite charge, which it made about 2.5 times too large.", "known_error": "In our tests in r²SCAN, a cell about twice as large moved 35 shifts at 16 charged defects by a mean 0.02 eV (1.5% of their mean size) and at most 0.08, and 12 shifts at 6 neutral ones by a mean 0.04 eV (6%) and at most 0.15, at a deep defect in silicon. A cutoff of 600 eV with harder PAW files for the light elements moved 20 shifts by a mean 0.01 eV (0.7%). Like atoms' core levels in the perfect cells differ by up to 0.04 eV, and mostly by under 0.01, so a shift of under 0.1 eV means little. Searching 61 defects again, with three times the random moves, found a lower state at 7 of their 183 stable charges (4%).", "notes": ["For Be 1s, r²SCAN's initial-state shifts are rough, and so are its screening parts. The whole shifts aren't affected."], "lines": [{"line": "Be 1s", "atom": "Be1", "which": "the defect's own Be", "neighbours_in_r²SCAN": "3 N at 1.69 to 1.70 Å", "Bader_charge_in_r²SCAN_e": 1.69, "against": "the line of Be_Ga(-1) in the same crystal", "shift_eV": {"r²SCAN": 1.28, "HSE06": 1.33, "PBEsol": 1.28}, "agreement_between_methods": "The three methods agree on the sign. They span 0.05 eV, or 4% of their mean size.", "alignment_and_images_included_in_r²SCAN_eV": 0.92, "reference_sites_in_r²SCAN": [{"neighbours": "4 N at 1.82 to 1.83 Å", "Bader_charge_e": 1.71}]}, {"line": "N 1s", "atom": "N3", "which": "the N whose bonds the defect changes most, or one of several such, which is on or near a site of its own, 1.7 Å from the nearest part of the defect", "neighbours_in_r²SCAN": "1 Be at 1.69 Å and 3 Ga at 1.95 to 1.98 Å", "Bader_charge_in_r²SCAN_e": -1.79, "against": "the line of N in the perfect crystal", "shift_eV": {"r²SCAN": 0.43, "HSE06": 0.44, "PBEsol": 0.42}, "agreement_between_methods": "The three methods agree on the sign. They span 0.02 eV, or 5% of their mean size.", "parts_in_r²SCAN_eV": {"initial_state": 0.37, "screening": 0.06}, "alignment_and_images_included_in_r²SCAN_eV": 0.52, "reference_sites_in_r²SCAN": [{"neighbours": "4 Ga at 1.95 Å", "Bader_charge_e": -1.61}]}, {"line": "Ga 2p", "atom": "Ga6", "which": "the Ga whose bonds the defect changes most, or one of several such, which is on or near a site of its own, 2.3 Å from the nearest part of the defect", "neighbours_in_r²SCAN": "3 N at 1.86 to 1.87 Å", "Bader_charge_in_r²SCAN_e": 1.49, "against": "the line of Ga in the perfect crystal", "shift_eV": {"r²SCAN": 1.62, "HSE06": 1.73, "PBEsol": 1.57}, "agreement_between_methods": "The three methods agree on the sign. They span 0.16 eV, or 10% of their mean size.", "parts_in_r²SCAN_eV": {"initial_state": 1.74, "screening": -0.12}, "alignment_and_images_included_in_r²SCAN_eV": 0.51, "reference_sites_in_r²SCAN": [{"neighbours": "4 N at 1.95 Å", "Bader_charge_e": 1.61}]}], "structure_in_r²SCAN": {"shape": "One Be lies 0.49 Å from a 4-fold site of Ga, with 3 N at 1.69 to 1.70 Å. A 4-fold site of N is empty, 2.44 Å from the Be.", "largest_force_eV_per_Å": 0.03, "triplet_above_the_closed_shell_at_this_structure_and_k_point_eV": 1.9, "nearest_and_most_shifted_atoms": {"columns": "atom, x, y and z (Å from the defect's middle), Bader charge (e), and initial-state shift (eV; Be 1s, Ga 2p and N 1s) from its own site in the perfect crystal, or for one of the defect's own atoms from its reference", "rows": ["N2 0.620 2.047 -0.341 -1.79 +0.37", "N3 2.085 -0.488 -0.342 -1.79 +0.37", "N4 0.629 0.363 2.048 -1.79 +0.39", "Ga5 -2.904 0.532 0.361 +1.49 +1.73", "Ga6 -0.989 -2.784 0.361 +1.49 +1.74", "Ga7 -0.992 -0.571 -2.827 +1.52 +1.62", "Ga8 3.776 0.356 0.240 +1.61 +0.49", "Ga9 2.193 3.093 0.239 +1.61 +0.49", "Ga10 2.183 -0.557 2.811 +1.61 +0.46", "Ga11 0.606 2.171 2.811 +1.61 +0.46", "Ga12 2.178 -2.340 0.257 +1.63 +0.57", "Ga13 -0.935 3.056 0.258 +1.63 +0.57", "Ga14 2.179 -0.556 -2.292 +1.62 +0.54", "Ga15 0.606 2.166 -2.290 +1.62 +0.54", "Ga16 -0.934 -0.540 2.763 +1.63 +0.79", "N17 -2.589 0.347 2.198 -1.59 +1.07", "N18 -0.994 -2.417 2.197 -1.59 +1.07", "N19 -2.603 -3.327 -0.415 -1.59 +1.10", "N20 -4.188 -0.587 -0.414 -1.59 +1.09", "N21 0.616 -3.332 -0.413 -1.58 +1.03"]}, "references": {"Be_Ga(-1)": "One Be lies on a 4-fold site of Ga, with 4 N at 1.82 to 1.83 Å."}, "primitive_cell_Å": ["3.1839 0.0000 0.0000", "-1.5920 2.7574 0.0000", "0.0000 0.0000 5.1846"], "supercell_matrix": [[3, -1, 1], [-2, -3, 2], [1, -2, -2]], "nearest_image_Å": 12.6}, "run_times": ["r²SCAN relaxation in VASP, with core levels and a triplet's single point, 2 runs (155 to 156 atoms): 1,068 to 1,497 s each on 16 vCPUs (AMD EPYC).", "r²SCAN relaxation of the perfect cell in VASP, with core levels (156 atoms): 701 s on 16 vCPUs (AMD EPYC).", "r²SCAN single point in VASP, and its Bader charges in critic2, 3 runs (155 to 156 atoms): 556 to 772 s each on 16 vCPUs (AMD EPYC).", "r²SCAN single points without a core hole and with each, in VASP, from a semilocal warm-up, 4 runs (155 to 156 atoms): 855 to 3,038 s each on 16 vCPUs (AMD EPYC, Intel Xeon).", "HSE06 single point without a core hole, in VASP, from a semilocal warm-up, 3 runs (155 to 156 atoms): 2,185 to 3,608 s each on 16 vCPUs (AMD EPYC, Intel Xeon).", "HSE06 single point with a core hole, in VASP, from a semilocal warm-up, 6 runs (155 to 156 atoms): 1,786 to 4,526 s each on 16 vCPUs (AMD EPYC, Intel Xeon).", "PBEsol single points without a core hole and with each, in VASP, from a semilocal warm-up, 4 runs (155 to 156 atoms): 486 to 1,451 s each on 16 vCPUs (AMD EPYC).", "PBEsol single point without a core hole, in VASP, from a semilocal warm-up (156 atoms): 181 s on 16 vCPUs (Intel Xeon)."]}